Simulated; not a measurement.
{"formula": "In(OH)3", "space_group": "R-3", "property": "the gap in a hybrid that is tuned to an exact condition in this crystal", "method": {"name": "an optimally tuned hybrid, starting from the crystal as relaxed in r²SCAN", "program": "Our DFT code; Quantum ESPRESSO 7.5 and the patched development version 8.0dev_s227 for the tuning; Wannier90 4.0.3", "run_in": "an optimally tuned hybrid with spin–orbit coupling", "in_general": "It is a PBE-based variant of Wing et al.'s hybrid (arXiv:2012.03278). Exact exchange has a share 1/ε∞ at long range. At short range it is tuned until removing an electron from a valence Wannier function costs its level's depth. Elements beyond Ni bring spin–orbit coupling. On 16 simple solids' measured cells, ours missed measured gaps by 0.13 eV on average, 0.4 at worst, allowing for omitted zero-point motion. Quantum ESPRESSO gives the energies, Wannier90 the function, pydefect the images' term and our DFT code the bands. Our own scripts find the share and the function's level and spread, and take spin–orbit coupling and off-mesh edges from a simpler hybrid.", "caveats": ["With r²SCAN's permittivity in place of a hybrid's, this version's gaps lay 0.1 eV under the published method's on average in 16 solids, and 0.3 eV under at most.", "The real crystal is cubic, with each H in one of two places at random. This is an ordered model of it."]}, "notes": ["The crystal as relaxed in r²SCAN was calculated, with no atom moved, in a hybrid based on PBE whose share of exact exchange changes smoothly with the distance between electrons, from one value to another, and is half-way at 1.3 Å. That distance, set by a range parameter of 0.2 per bohr, is held fixed. Quantum ESPRESSO and Wannier90 tuned the share, and our DFT code gave the bands.", "The share at short range was tuned on a Wannier function of the topmost isolated valence bands (9 per formula unit), the one whose mean level was highest in a first trial. Its centre is at O, and its spread is 0.94 Å².", "This is the gap of a rigid lattice. Zero-point motion narrows MgO's by 0.5 eV and LiF's by 1.2 (Miglio et al., arXiv:2011.12765; Engel et al., arXiv:2205.04265)."], "structure": {"cell": {"a": 11.324, "c": 6.859}, "sites": [["In", "3a", 0, 0, 0], ["In", "9e", 0.5, 0, 0], ["O", "18f", 0.0074, 0.1629, 0.1759], ["O", "18f", 0.0528, 0.2732, 0.6037], ["H", "18f", 0.0235, 0.5992, 0.6505], ["H", "18f", 0.0734, 0.8807, 0.7382]], "relaxed_in": "r²SCAN", "starting_structure": "a calculated one from the Materials Project"}, "values": {"band_gap_by_the_optimally_tuned_hybrid_in_eV": 6.12, "excess_of_the_least_direct_gap_over_the_band_gap_by_the_optimally_tuned_hybrid_in_eV": 0.13, "tuned_share_of_exact_exchange_at_short_range_in_%": 32.2, "spread_of_the_Wannier_function_that_it's_tuned_on_in_Å²": 0.94}, "notes_on_the_results": {"notes": ["At long range the share is 33.2%, the inverse of the electronic permittivity, which by perturbation theory in r²SCAN is 3.01, the mean of the principal values 3.01, 3.01 and 3.01.", "In exact theory, taking an electron out of the highest filled level costs just that level's depth. A solid's bands are too spread out to show whether a hybrid obeys this, so it is asked of the function. In a cell of 112 atoms, with 0.69 eV added for the hole's periodic images, taking the electron out cost 0.15 eV more than the depth at a share of 29%, and 0.04 eV less than the depth at a share of 33%. A straight line through those gives the tuned share, 32.2%. An error of a tenth in the images' term would move that by 1.5 points.", "Band gap in the tuned hybrid, with spin–orbit coupling: 6.12 eV, indirect, from the zone-boundary point k = (0, 1, 0.5) to Γ. The least direct gap is 6.25 eV, at Γ. Without the coupling the band gap is 6.13 eV. Here k is in the reciprocal axes of the conventional cell."]}, "run_times": {"this_calculation": ["Our DFT code, r²SCAN DFPT permittivity and Born charges with their ground state (28 atoms, 32 k-points, further k-points of its own for the field's response): 30 s on 16 vCPUs (AMD EPYC).", "pydefect, image-charge correction: 2 s on 4 vCPUs (Intel Xeon).", "Our DFT code, PBE-based global hybrid single point with band energies (28 atoms, 3×3×3 k-mesh, bands at 3 k-points): 27 s on 16 vCPUs (AMD EPYC).", "Our DFT code, range-separated hybrid single point (28 atoms, 3×3×3 k-mesh): 16 s on 16 vCPUs (AMD EPYC).", "Our DFT code, r²SCAN+SOC single point with band energies (28 atoms, 3×3×3 k-mesh, with a search for the band edges over many further k-points): 7 s on 16 vCPUs (AMD EPYC).", "Our DFT code, PBE-based global hybrid+SOC single point with band energies (28 atoms, 3×3×3 k-mesh, bands at 1 k-point): 2.1 min on 16 vCPUs (AMD EPYC)."]}}